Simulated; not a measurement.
{"formula": "Ni4CuGa3", "space_group": "P4/mmm", "property": "relaxed structure and formation energy", "method": {"name": "r²SCAN", "program": "dft", "known_error": "On alloys and other crystals with few anions or none in our tests, it missed measured formation enthalpies by 0.05 eV per atom and volumes by 1.5% on average. Its competing phases and elements may have used any of our builds. Put on one zero, their energies agreed within 0.13 meV per atom in nine of ten, but about one magnetic run in fifty ended in another state."}, "notes": ["A learned potential took the relaxation's first steps, and DFT finished it. No distortion of lower symmetry was looked for, except any that an order of spins or orbitals brings, so the crystal may be unstable against one.", "The hull is built from a list of measured and predicted phases of these elements, in the same method. Most of those were relaxed by a learned potential and then loosely by DFT, which in a few left the potential's cell as it was.", "In our tests the cohesive energies of 22 transition metals missed by 0.4 eV per atom on average, and a compound carries its elements' errors in proportion.", "The states at the Fermi level are averaged over about 0.1 eV.", "A label such as Ga1 counts that element's sites, in the structure's order.", "The formation energy is relative to ferromagnetic fcc Ni, fcc Cu and α-Ga."], "caution": "Some of these results are doubtful; see the notes after them.", "structure": {"cell": {"a": 3.794, "c": 6.471}, "sites": [["Ni", "4i", 0, 0.5, 0.2524], ["Cu", "1a", 0, 0, 0], ["Ga", "1b", 0, 0, 0.5], ["Ga", "1c", 0.5, 0.5, 0], ["Ga", "1d", 0.5, 0.5, 0.5]], "relaxed_in": "r²SCAN", "before_relaxation": {"source": "a calculated one from the Alexandria database", "space_group": "Pmma", "cell": {"a": 8.386, "b": 5.458, "c": 4.232}, "sites": [["Ni", "4g", 0, 0.2516, 0], ["Ni", "4k", 0.25, 0.2525, 0.4219], ["Cu", "2c", 0, 0, 0.5], ["Ga", "2d", 0, 0.5, 0.5], ["Ga", "2e", 0.25, 0, 0.9259], ["Ga", "2f", 0.25, 0.5, 0.9341]]}}, "values": {"formation_energy_eV_per_atom": -0.305, "energy_above_hull_meV_per_atom": 28, "cohesive_energy_eV_per_atom": 4.18, "band_gap_eV": 0.0, "states_at_fermi_level_per_eV_per_atom": 0.57, "unenhanced_sommerfeld_coefficient_mJ_per_K2_per_mol_of_atoms": 1.35, "density_g_per_cm3": 9.05, "volume_Å3_per_atom": 11.64, "magnetic_order": "none", "list_of_orders": [{"order": "parallel spins", "energy_meV_per_magnetic_atom": -0.5}, {"order": "no moments", "energy_meV_per_magnetic_atom": 0}], "dimensions_of_bonding": 3, "is_polar": false, "nearest_neighbours_Å": {"Ni–Ga": 2.48, "Ni–Cu": 2.5}, "neighbours": {"Ni": "6 Ga (4 at 2.48 and 2 at 2.50 Å), 2 Cu at 2.50 Å and 4 Ni at 2.68 Å [cuboctahedron]", "Cu": "8 Ni at 2.50 Å and 4 Ga at 2.68 Å [cuboctahedron]", "Ga1": "8 Ni at 2.48 Å and 4 Ga at 2.68 Å [cuboctahedron]", "Ga2": "8 Ni at 2.50 Å and 4 Cu at 2.68 Å [cuboctahedron]", "Ga3": "8 Ni at 2.48 Å and 4 Ga at 2.68 Å [cuboctahedron]"}, "shortest_distances_of_other_pairs_Å": {"Cu–Cu": 3.79}, "lowest_mixture_of_other_formulas": [{"formula": "Ni13Ga9", "space_group": "C2/m", "share_of_atoms": 0.688, "formation_energy_eV_per_atom": -0.376, "structure_is_from": "the Materials Project"}, {"formula": "NiGa", "space_group": "P6/mmm", "share_of_atoms": 0.188, "formation_energy_eV_per_atom": -0.402, "structure_is_by_analogy": true}, {"formula": "Cu", "share_of_atoms": 0.125}], "energy_above_that_mixture_meV_per_atom": 28}, "notes_on_the_results": {"notes": ["The crystal's relaxation moved far from the starting structure.", "The crystal's relaxation began in space group Pmma with 16 atoms in the primitive cell, and ended within 0.03 Å of the higher symmetry of space group P4/mmm.", "The NiGa in the mixture lies 41 meV per atom below a measured form, which is in space group Pm-3m (COD 1523760).", "Another structure of this formula, one from Alexandria in space group Pmma, lies 2 meV per atom above the crystal, which counts as a tie, and has nearly the same volume.", "This is the lowest state found from eight collinear starts. The list's distances and energies, per Ni, are from rougher runs with fewer k-points, on the structure relaxed from parallel spins. With the two compared states relaxed and with the full k-points, the lowest of them loses its moments."]}, "run_times": {"relaxation_and_ground_state": ["The learned potential PET-OMat, first guess at the structure, which DFT may not use (16 atoms): 12 s on 4 vCPUs (AMD EPYC).", "r²SCAN single point, 10 runs: from 12 s (16 atoms, 168 k-points, light settings) to 3.7 min (16 atoms, 168 k-points, spin-polarised, light settings) on 4 vCPUs, summing to 12 min.", "r²SCAN single point (16 atoms, 168 k-points, spin-polarised, light settings): 36 s on 16 vCPUs (AMD EPYC).", "r²SCAN relaxation, 6 runs (16 atoms): from 53 s (480 k-points, 5 steps) to 2.9 min (192 k-points, spin-polarised, 11 steps) on 4 vCPUs, summing to 11 min.", "r²SCAN relaxation (16 atoms, 192 k-points, spin-polarised, 12 steps): 7 s on one H100 GPU.", "r²SCAN single point with band energies (8 atoms, 486 k-points, bands at 360 k-points): 19 s on 4 vCPUs (Intel Xeon 6975P-C).", "Together these used 1.7 vCPU-hours and 7 s of an H100."]}}